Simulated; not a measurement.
{"formula": "RbVO(PO4)", "space_group": "P2_12_12_1", "property": "Bader charges", "method": {"name": "r²SCAN+U (U = 1 eV on V), with Bader's analysis of the density", "program": "our DFT code", "known_error": "In our tests on over 100 crystals, our DFT code's and VASP's mean charges of an element differed by 0.01 e in the median, and by about 0.3 e at most, in perchlorates, where our DFT code's match a calculation with all the electrons."}, "notes": ["Sites are numbered by element in the order of the structure's list, and are given only where an element's atoms differ by 0.05 e or more.", "A Bader charge is not an oxidation state: in a salt it's usually smaller, and in an alloy it also counts how the atoms share the space.", "Our own script averages the atoms' charges, and gives any maximum of the density on a bond between two like atoms of a non-metal or metalloid to those atoms.", "The remaining notes are on the crystal's structure and ground state.", "A real form can lie above another if it is made at high pressure or temperature. DFT can also misrank two forms, as r²SCAN puts rutile above anatase, and hcp Co above bcc.", "r²SCAN+U can choose the wrong magnetic order, or give one to a crystal that really has none.", "A U can give moments to a compound with one d electron that really has none, as it does the metal SrVO₃, and VO₂, whose ions really pair."], "caution": "The crystal's structure or ground state is in some doubt; see the notes after the results.", "values": {"mean_charges_e": {"Rb": 0.91, "V": 2.12, "P": 3.87, "O": -1.38}, "charges_of_unlike_sites_e": {"O1": -1.48, "O2": -1.53, "O3": -0.88, "O4": -1.51, "O5": -1.49}, "mean_basin_volumes_Å3": {"Rb": 25.7, "V": 8.3, "P": 2.9, "O": 17.4}}, "structure": {"cell": {"a": 7.622, "b": 7.925, "c": 8.335}, "sites": [["Rb", "4a", 0.1204, 0.045, 0.2725], ["V", "4a", 0.1119, 0.4625, 0.621], ["P", "4a", 0.1249, 0.3197, 0.9036], ["O", "4a", 0.0203, 0.93, 0.6752], ["O", "4a", 0.0619, 0.1405, 0.9352], ["O", "4a", 0.0682, 0.3318, 0.4811], ["O", "4a", 0.1886, 0.3933, 0.0639], ["O", "4a", 0.232, 0.669, 0.272]], "relaxed_in": "r²SCAN+U (U = 1 eV on V)", "starting_structure": "a measured one from the Crystallography Open Database"}, "ground_state": {"method": "r²SCAN+U", "program": "our DFT code", "energy_above_hull_meV_per_atom": 22, "magnetic_order": "ferromagnetic", "kind_of_order_is_decided_in_this_method": false}, "notes_on_the_results": {"notes": ["The remaining notes are on the crystal's structure and ground state.", "The crystal lies 22 meV per atom above another structure of this formula, one built by analogy with a form of RbTiPO₅, in space group Pna2_1.", "The magnetic order is undecided, since the lowest states are too close to rank with confidence.", "The gap depends on the order: in r²SCAN+U and on the same k-points, another state, with opposed spins and no net moment, has a gap that is 0.08 eV wider."]}, "run_times": {"this_property": ["Our DFT code, r²SCAN+U single point with Bader charges (32 atoms, 96 k-points, spin-polarised): 1.9 min on 16 vCPUs (AMD EPYC)."]}}